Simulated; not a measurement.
{"formula": "TlRa2LaCu2O7", "space_group": "Pmm2", "property": "relaxed structure and formation energy", "method": {"name": "r²SCAN", "program": "dft", "known_error": "On oxides and halides in our tests, it missed measured formation enthalpies by 0.07 eV per atom and volumes by 1% on average."}, "notes": ["A learned potential took the relaxation's first steps, and DFT finished it. No distortion of lower symmetry was looked for, except any that an order of spins or orbitals brings, so the crystal may be unstable against one.", "The values with spin–orbit coupling rest on a further run, with no atom moved and the spins started along c. All the others leave it out.", "The hull is built from a list of measured and predicted phases of these elements, in the same method. Most of those were relaxed by a learned potential and then loosely by DFT, which in a few left the potential's cell as it was.", "In our tests the cohesive energies of 22 transition metals missed by 0.4 eV per atom on average, and a compound carries its elements' errors in proportion.", "Without spin–orbit coupling, which lowers free atoms of Tl, Pb, Bi and Po, the cohesive energy is too high.", "A label such as O1 counts that element's sites, in the structure's order.", "Our list of phases has no other structure of this formula, so none was compared.", "Nearly all the compounds of Ra from which the hull is built are copies of like elements' compounds, so a missing competing phase is likelier than usual.", "r²SCAN binds monovalent Cu in oxides too weakly against divalent Cu and the metal, by about 0.1 eV for each Cu atom in our test against measurement. So it makes Cu₂O unstable against CuO and Cu, though the real one is stable.", "Radium has no stable isotope, so this crystal is radioactive.", "Its gap is called direct or indirect in the zone of the magnetic cell, which is twice as large as the crystal's primitive cell and folds its bands.", "r²SCAN can choose the wrong magnetic order, or give one to a crystal that really has none."], "caution": "Some of these results are doubtful; see the notes after them.", "values": {"formation_energy_eV_per_atom": -1.97, "energy_above_hull_meV_per_atom": 0, "cohesive_energy_eV_per_atom": 4.79, "band_gap_eV": 0.34, "gap_is_direct": false, "least_direct_gap_eV": 0.56, "density_g_per_cm3": 8.44, "volume_Å3_per_atom": 15.65, "magnetic_order": "antiferromagnetic", "kind_of_order_is_decided_in_this_method": true, "net_moment_μB_per_formula_unit": 0.0, "formation_energy_with_spin_orbit_eV_per_atom": -1.966, "band_gap_with_spin_orbit_eV": 0.33, "dimensions_of_bonding": 3, "is_polar": true, "nearest_neighbours_Å": {"Cu–O": 1.97, "Tl–O": 2.11, "La–O": 2.52, "Ra–O": 2.71}, "neighbours": {"Tl": "4 O (2 at 2.11 and 2 at 2.32 Å) [TlO₄, with angles of 95, 116 and 163°]", "Ra": "9 O at 2.71 to 3.05 Å", "La": "8 O at 2.52 Å [LaO₈ cube]", "Cu": "5 O (2 at 1.97, 2 at 1.99 and 1 at 2.73 Å) [CuO₄ square]", "O1": "2 Tl at 2.32 Å (116° apart) and 2 Ra at 2.71 Å", "O2": "1 Tl at 2.11 Å, 1 Cu at 2.73 Å and 4 Ra (2 at 2.80 and 2 at 2.89 Å)", "O3 and O4": "2 Cu at 1.97 to 1.99 Å (171° apart), 2 La at 2.52 Å and 2 Ra at 3.03 to 3.05 Å"}, "shortest_distances_of_other_pairs_Å": {"La–Cu": 3.28, "Cu–Cu": 3.44, "Ra–Cu": 3.53, "Tl–Ra": 3.73, "Ra–La": 3.88, "Tl–Tl": 3.93, "Ra–Ra": 3.93, "La–La": 3.93}, "lowest_mixture_of_other_formulas": [{"formula": "Tl2Ra2O5", "space_group": "Pnma", "share_of_atoms": 0.311, "formation_energy_eV_per_atom": -1.696, "structure_is_by_analogy": true}, {"formula": "Ra2LaCu3O6", "space_group": "P4/mmm", "share_of_atoms": 0.277, "formation_energy_eV_per_atom": -2.034, "structure_is_by_analogy": true}, {"formula": "Ra2Cu3O6", "space_group": "P2/m", "share_of_atoms": 0.211, "formation_energy_eV_per_atom": -1.54, "structure_is_by_analogy": true}, {"formula": "La2CuO4", "space_group": "I4/mmm", "share_of_atoms": 0.189, "formation_energy_eV_per_atom": -2.874, "structure_is_from": "the Materials Project"}, {"formula": "Tl2O", "space_group": "R-3m", "share_of_atoms": 0.011, "formation_energy_eV_per_atom": -0.664, "structure_is_from": "the Materials Project"}], "energy_above_that_mixture_meV_per_atom": -4}, "structure": {"cell": {"a": 3.928, "b": 13.079, "c": 3.96}, "sites": [["Tl", "1a", 0, 0, 0], ["Ra", "2h", 0.5, 0.2034, 0.4374], ["La", "1d", 0.5, 0.5, 0.4383], ["Cu", "2g", 0, 0.3683, 0.9377], ["O", "1c", 0.5, 0, 0.3103], ["O", "2g", 0, 0.1596, 0.9206], ["O", "2g", 0, 0.3798, 0.4377], ["O", "2h", 0.5, 0.3805, 0.9389]], "relaxed_in": "r²SCAN", "before_relaxation": {"source": "a guess, made by putting other elements into another crystal's structure, with its cell estimated from like compounds, by learned potentials and a fit to DFT's volumes", "space_group": "Pmm2", "cell": {"a": 3.931, "b": 12.829, "c": 3.957}, "sites": [["Tl", "1a", 0, 0, 0], ["Ra", "2h", 0.5, 0.2064, 0.434], ["La", "1d", 0.5, 0.5, 0.4347], ["Cu", "2g", 0, 0.3712, 0.9343], ["O", "1c", 0.5, 0, 0.3146], ["O", "2g", 0, 0.1629, 0.9149], ["O", "2g", 0, 0.3755, 0.4343], ["O", "2h", 0.5, 0.376, 0.9356]]}}, "notes_on_the_results": {"notes": ["Through its 4 O, Tl shares edges with 4 Ra, and corners with 2 Tl (Tl–O–Tl 116°), 4 Ra and 2 Cu. Through its 9 O, Ra shares faces with 4 Ra, 1 La and 4 Cu, edges with 2 Tl, and corners with 2 Tl, 5 Ra and 4 La. Through its 8 O, La shares faces with 2 Ra, edges with 4 La and 8 Cu, and corners with 8 Ra. Through its 5 O, Cu shares faces with 4 Ra, edges with 4 La, and corners with 1 Tl and 4 Cu (Cu–O–Cu 171°).", "The formation energy is relative to hcp Tl, bcc Ra, double hcp La, fcc Cu and O₂ molecules.", "The relaxed crystal is itself among the listed phases, one built by analogy with a form of TlBa₂LaCu₂O₇.", "Spin–orbit coupling changes the gap by at most a third, and on average narrows the direct gaps by under a third of the least one, so the bands are taken not to be inverted by it. Its band edges weren't searched for again with spin–orbit coupling, so its gap with that may be too wide.", "Without a U, the gap in r²SCAN of a compound with moments on an open d shell can be several times too narrow."]}, "run_times": {"relaxation_and_ground_state": ["The learned potential PET-MAD, first guess at the structure, which DFT may not use (13 atoms): 11 s on 4 vCPUs (Intel Xeon).", "r²SCAN single point, 8 runs (13 atoms): from 68 s (140 k-points, light settings) to 6.0 min (144 k-points, spin-polarised, light settings) on 4 vCPUs (Intel Xeon), summing to 28 min.", "r²SCAN single point, 22 runs (spin-polarised): from 40 s (26 atoms, 72 k-points, light settings) to 5.0 min (13 atoms, 420 k-points) on 16 vCPUs (Intel Xeon), summing to 39 min.", "r²SCAN relaxation, 5 runs (spin-polarised): from 4.7 min (13 atoms, 196 k-points, 9 steps) to 16 min (13 atoms, 196 k-points, 6 steps) on 16 vCPUs (Intel Xeon), summing to 38 min.", "r²SCAN relaxation, with its SCF unconverged (13 atoms, 196 k-points, spin-polarised): 6.4 min on 16 vCPUs (Intel Xeon).", "r²SCAN single point with band energies, 3 runs (26 atoms, spin-polarised): from 23 s (32 k-points, bands at 11 k-points) to 3.2 min (100 k-points, bands at 80 k-points) on 16 vCPUs, summing to 5.6 min.", "r²SCAN+SOC single point with band energies (26 atoms, 32 k-points, bands at 11 k-points): 21 min on 16 vCPUs (Intel Xeon).", "Together these used 31 vCPU-hours."]}}